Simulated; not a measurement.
{"formula": "K2Mn3Cl8", "space_group": "C2/m", "property": "relaxed structure and formation energy", "method": {"name": "r²SCAN+U+rVV10 (U = 1.7 eV on Mn)", "program": "dft", "known_error": "On oxides and halides with a U in our tests, it missed measured formation enthalpies by 0.03 eV per atom and volumes by 2% on average. Its competing phases and elements may have used any of our builds. Put on one zero, their energies agreed within 0.13 meV per atom in nine of ten, but about one magnetic run in fifty ended in another state."}, "notes": ["A learned potential took the relaxation's first steps, and DFT finished it. No distortion of lower symmetry was looked for, except any that an order of spins or orbitals brings, so the crystal may be unstable against one.", "The hull is built from a list of measured and predicted phases of these elements, in the same method. Most of those were relaxed by a learned potential and then loosely by DFT, which in a few left the potential's cell as it was.", "The energies of the metals with a U, and of O₂, F₂ and Cl₂, each have a shift that is fitted to measured formation enthalpies.", "A label such as Mn1 counts that element's sites, in the structure's order.", "The formation energy is relative to bcc K, Mn's fitted energy and Cl₂'s fitted energy.", "Its gap is called direct or indirect in the zone of the magnetic cell, which is twice as large as the crystal's primitive cell and folds its bands.", "In our tests on five chlorides and bromides, the gap in r²SCAN with a U was up to 1.5 eV too narrow.", "r²SCAN+U+rVV10 can choose the wrong magnetic order, or give one to a crystal that really has none."], "caution": "Some of these results are doubtful; see the notes after them.", "values": {"formation_energy_eV_per_atom": -1.829, "energy_above_hull_meV_per_atom": 25, "band_gap_eV": 4.3, "gap_is_direct": true, "least_direct_gap_eV": 4.3, "density_g_per_cm3": 2.52, "volume_Å3_per_atom": 26.73, "magnetic_order": "antiferromagnetic", "kind_of_order_is_decided_in_this_method": true, "net_moment_μB_per_formula_unit": 0.0, "dimensions_of_bonding": 3, "is_polar": false, "nearest_neighbours_Å": {"Mn–Cl": 2.5, "K–Cl": 3.03}, "neighbours": {"K": "6 Cl at 3.03 to 3.14 Å [KCl₆ trigonal prism]", "Mn1": "6 Cl (4 at 2.52 and 2 at 2.58 Å) [MnCl₆ octahedron, angles 85 to 95°]", "Mn2": "6 Cl (2 at 2.50, 2 at 2.53 and 2 at 2.66 Å) [MnCl₆ octahedron, angles 83 to 97°]", "Cl1": "3 Mn (1 at 2.58 and 2 at 2.66 Å) and 1 K at 3.10 Å", "Cl2": "2 Mn at 2.50 Å (93° apart) and 1 K at 3.03 Å", "Cl3": "2 Mn at 2.52 and 2.53 Å (98° apart) and 2 K at 3.04 and 3.14 Å"}, "shortest_distances_of_other_pairs_Å": {"Mn–Mn": 3.61}, "lowest_mixture_of_other_formulas": [{"formula": "KMnCl3", "space_group": "Pnma", "share_of_atoms": 0.769, "formation_energy_eV_per_atom": -1.919, "structure_is_from": "the Materials Project"}, {"formula": "MnCl2", "space_group": "R-3m", "share_of_atoms": 0.231, "formation_energy_eV_per_atom": -1.635, "structure_is_from": "the Materials Project"}], "energy_above_that_mixture_meV_per_atom": 25}, "structure": {"cell": {"a": 14.82, "b": 7.557, "c": 6.522, "beta": 107.93}, "sites": [["K", "4i", 0.2637, 0, 0.8322], ["Mn", "2a", 0, 0, 0], ["Mn", "4h", 0, 0.2608, 0.5], ["Cl", "4i", 0.0992, 0, 0.401], ["Cl", "4i", 0.3918, 0, 0.5482], ["Cl", "8j", 0.0981, 0.2325, 0.8916]], "relaxed_in": "r²SCAN+U+rVV10 (U = 1.7 eV on Mn)", "before_relaxation": {"source": "a calculated one from the Alexandria database", "space_group": "C2/m", "cell": {"a": 15.045, "b": 7.689, "c": 6.595, "beta": 108.06}, "sites": [["K", "4i", 0.2664, 0, 0.8319], ["Mn", "2a", 0, 0, 0], ["Mn", "4h", 0, 0.261, 0.5], ["Cl", "4i", 0.0974, 0, 0.399], ["Cl", "4i", 0.3945, 0, 0.5446], ["Cl", "8j", 0.0964, 0.228, 0.8877]]}}, "notes_on_the_results": {"notes": ["Through its 6 Cl, each Mn shares edges with 4 Mn. That count leaves out K.", "Another structure of this formula, one built by analogy with a form of Na₂Mn₃Cl₈, in space group R-3m, lies 5 meV per atom above the crystal, which counts as a tie, and has nearly the same volume.", "The relaxed crystal is itself among the listed phases, one from Alexandria.", "Occupations of the d shells' natural orbitals, out of 1 for each spin, with U = 1.7 eV on Mn: Mn1, majority 1.00 × 5 and minority 0.10, 0.09, 0.03, 0.02 × 2; Mn2, majority 1.00 × 5 and minority 0.09 × 2, 0.03, 0.02 × 2."]}, "run_times": {"relaxation_and_ground_state": ["The learned potential PET-OMat, first guess at the structure, which DFT may not use (13 atoms): 9 s on 4 vCPUs (AMD EPYC).", "r²SCAN+U+rVV10 single point, 7 runs (13 atoms, spin-polarised): from 8 s to 25 s (both of those: 30 k-points, light settings) on 4 vCPUs, summing to 88 s.", "r²SCAN+U+rVV10 single point, 16 runs (spin-polarised): from 5 s (13 atoms, 48 k-points, light settings) to 25 s (26 atoms, 96 k-points) on 16 vCPUs (AMD EPYC), summing to 2.6 min.", "r²SCAN+U+rVV10 relaxation (13 atoms, 30 k-points, spin-polarised, 5 steps): 10 s on 16 vCPUs (Intel Xeon).", "r²SCAN+U+rVV10 single point with band energies, 2 runs (26 atoms, 96 k-points, spin-polarised): 55 s (bands at 87 k-points) and 77 s (bands at 39 k-points) on 16 vCPUs.", "Together these used 86 vCPU-minutes."]}}